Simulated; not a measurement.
{"formula": "Ti5MoGa2", "space_group": "P-4m2", "property": "optical response and colour of a metal", "method": {"name": "r²SCAN", "program": "dft", "known_error": "In our tests on 21 metals, its reflectance near 633 nm missed the measured one by 4 percentage points in the median, but by 19 to 28 in copper, TiN and AuAl₂, and in an earlier test by 38 in VN."}, "notes": ["The spectrum is that of independent particles, without local fields or spin–orbit coupling. The free electrons' damping isn't calculated, but taken as 0.1 eV. The transitions between bands are smeared by 0.1 eV, and their lifetimes, which would smooth peaks and dips, are left out.", "A reflectance is a flat surface's at normal incidence, and the colour is that of its mirror reflection in daylight. They and ε are means over polarisations. The film is free-standing and has that mean ε, and the sunlight is AM1.5G. The sphere is far smaller than the wavelength, and a value for a range is a mean over photon energy.", "These are the figures of the magnetic order that is given, and can change much with that order. The plasma energy and colour can be far off if the moments are false.", "The lowest plasmon is taken as the first energy at which ε₁ rises through zero with an ε₂ under 2, or under 5 if that zero is sharp. The strongest peak of energy loss can lie far higher. Over 8 eV ε₁ often grazes zero, so the plasmon can be many eV wide, and another zero could have counted. Its energy hasn't been tested against measurement."], "caution": "The crystal's structure or ground state is in some doubt; see the notes after the results.", "values": {"unscreened_plasma_energy_of_free_electrons_eV": 3.24, "least_unscreened_plasma_energy_over_polarisations_eV": 2.94, "polarisation_of_plasmon_and_onset": "across c", "lowest_plasmon_eV": 17.75, "interband_onset_eV": null, "reflectance_percent": {"450 nm": 54, "550 nm": 58, "633 nm": 61, "650 nm": 61}, "permittivity_at_633_nm": {"ε1": -4.1, "ε2": 25}, "interband_ε2": {"0.5 eV": 94, "0.75 eV": 59, "1 eV": 44, "1.25 eV": 35, "1.5 eV": 27, "2 eV": 24, "3 eV": 16, "5 eV": 8.8}, "plasmonic_quality_−ε1/ε2_at_633_nm": 0.16, "colour_CIELAB": {"L*": 81, "a*": 1, "b*": 4, "C*": 4}, "sunlight_absorbed_by_an_opaque_piece_percent": 38, "daylight_through_a_10_nm_film_percent": 20, "width_of_hyperbolic_range_eV": 0.0, "absorption_of_a_small_sphere_in_water_um2_per_um3": {"400 to 700 nm": 14, "700 to 1350 nm": 4.4}, "mean_interband_ε2_from_800_to_2500_nm": 47}, "structure": {"cell": {"a": 5.043, "c": 5.004}, "sites": [["Ti", "1a", 0, 0, 0], ["Ti", "4k", 0.2495, 0.5, 0.2591], ["Mo", "1d", 0, 0, 0.5], ["Ga", "2g", 0, 0.5, 0.7502]], "relaxed_in": "r²SCAN", "starting_structure": "a calculated one from the Open Quantum Materials Database"}, "ground_state": {"method": "r²SCAN", "program": "dft", "energy_above_hull_meV_per_atom": 58, "magnetic_order": "ferromagnetic"}, "notes_on_the_results": {"notes": ["The free electrons' plasma energy is 3.24 eV (3.4 across c and 2.9 along c). The plasmon is given for light polarised across c, where the crystal conducts best. With the transitions between bands, the lowest plasmon lies at 17.75 eV, where that polarisation's ε₁ rises through zero and ε₂, with the free electrons' part, is 0.47.", "For light polarised across c, the ε₂ of the transitions between bands is already over 1 at 0.3 eV, the lowest energy that is looked at, so no onset is given. A clear window, in which it stays under 1 just above the plasmon, is looked for only where the plasmon lies under 5 eV.", "At 633 nm, depending on the polarisation, it reflects 60% across c and 62% along c, a contrast of 2 points.", "The absorption of a small sphere of it in water has no strong, clear peak between 0.5 and 5 eV, but rises to 56 μm² per μm³ by 5 eV. The sphere's plasmon needs ε₁ near −3.5 and a small ε₂.", "From 0.59 eV to 1.87 eV, ε₁ is negative for one polarisation and positive for another. But to count as hyperbolic it has to be larger in size than ε₂ in both, and no such range is 0.05 eV wide. Within that stretch it comes nearest at 1.53 eV, where ε is −4.9 + 25i across c and 6.3 + 32i along c.", "The remaining notes are on the crystal's structure and ground state.", "DFT often gives a metal weak moments that the real one lacks, so this one's may not be real."]}, "run_times": {"this_property": ["r²SCAN single point with independent-particle optics (8 atoms, 768 k-points, 384-point k-mesh for the optics, 123 bands, k·p interpolation between the k-points, spin-polarised): 2.6 min on 4 vCPUs (Intel Xeon)."]}}